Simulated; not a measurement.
{"formula": "OsS2", "space_group": "Pa-3", "property": "the gap in a hybrid whose exact exchange follows the crystal's screening at every distance", "method": {"name": "a range-separated dielectric-dependent hybrid, starting from the crystal as relaxed in r²SCAN", "program": "dft", "run_in": "DD-RSH-CAM", "by_quantity": ["band gap: DD-RSH-CAM; without spin–orbit coupling, which may invert its bands"], "in_general": "DD-RSH-CAM (Chen et al., 2018, Phys. Rev. Materials 2, 073803) has full exact exchange at short range, and at long range a share 1/ε∞, by r²SCAN. Elements beyond Ni bring spin–orbit coupling, except beside some lanthanides. Zero-point motion is omitted. On 37 semiconductors without O or Cu, at measured cells, its mean error was 0.16 eV, and plain HSE06's 0.22. Many oxides' gaps are 0.5 to 1 eV too wide. The DFT code gives the permittivity, the screening and the levels. Our own scripts fit the range, and find the band edges, taking levels between the k-mesh's points from a like hybrid of shorter range.", "caveats": ["Where a band edge is made of d levels whose shell isn't full, DD-RSH-CAM's gap can be far too wide: by 1 to 3 eV in the monoxides from MnO to NiO (Liu et al., 2020, J. Phys.: Condens. Matter 32, 015502). In our tests it is 0.7 eV too wide in TiO₂, whose shell is empty, and in LiCoO₂, whose cobalt has no moment, it is 6.5 eV where HSE06 gives 4.2."]}, "notes": ["The DFT code calculated the crystal as relaxed in r²SCAN, with no atom moved, and made its orbitals self-consistent in the dielectric-dependent hybrid DD-RSH-CAM. Here its share of exact exchange falls from 100% at short range to 6.8% at long range, and the rest is PBE's. The share is half way down when two electrons are 0.32 Å apart.", "The share at long range is the inverse of the electronic permittivity, which by perturbation theory in r²SCAN is 14.6.", "Where a band edge is made of d levels whose shell isn't full, DD-RSH-CAM's gap can be far too wide: by 1 to 3 eV in the monoxides from MnO to NiO (Liu et al., 2020, J. Phys.: Condens. Matter 32, 015502). In our tests it is 0.7 eV too wide in TiO₂, whose shell is empty, and in LiCoO₂, whose cobalt has no moment, it is 6.5 eV where HSE06 gives 4.2."], "caution": "Some of these results are doubtful; see the notes after them.", "structure": {"cell": {"a": 5.638}, "sites": [["Os", "4a", 0, 0, 0], ["S", "8c", 0.385, 0.385, 0.385]], "relaxed_in": "r²SCAN", "starting_structure": "a measured one from the Crystallography Open Database"}, "values": {"band_gap_by_DD-RSH-CAM_in_eV": null, "excess_of_the_least_direct_gap_over_the_band_gap_by_DD-RSH-CAM_in_eV": null, "electronic_permittivity_by_r²SCAN": 14.64, "inverse_range_of_the_screening_in_Å⁻¹": 1.47}, "notes_on_the_results": {"notes": ["The inverse range, μ = 1.47 Å⁻¹, is fitted to the screening, as calculated at 738 wavevectors in the random-phase approximation on r²SCAN's bands.", "Band gap in DD-RSH-CAM, without spin–orbit coupling: 0.72 eV, indirect, from a point near k = (0.45, 0, 0) to Γ. The least direct gap is 1.13 eV, at Γ. Here k is in the reciprocal axes of the conventional cell.", "The gap with the coupling isn't given. The coupling leaves r²SCAN with a gap of only 0.08 eV, so this calculation can't rule out that it inverts the bands, which this hybrid would misjudge."]}, "run_times": {"this_calculation": ["r²SCAN DFPT permittivity and Born charges with their ground state (12 atoms, 250 k-points, 360-point k-mesh for the field's response in a reduced basis, 1,600-point k-mesh for the sum of the electric susceptibility): 2.8 min on 16 vCPUs (AMD EPYC).", "RPA@r²SCAN dielectric matrix at one q-point with its ground state (12 atoms, 4 k-points, 748 empty bands, 150 eV screening cutoff): 14 s on 16 vCPUs (Intel Xeon).", "DD-RSH-CAM single point, 2 runs (12 atoms, 5×5×5 k-mesh): 39 s each on 16 vCPUs.", "DD-RSH-CAM's screened stand-in single point with band energies (12 atoms, 5×5×5 k-mesh, bands at 3 k-points): 51 s on 16 vCPUs (AMD EPYC).", "Together these used 83 vCPU-minutes."]}}